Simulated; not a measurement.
{"formula": "LaCuSnS3", "space_group": "Pnma", "property": "Mössbauer parameters", "of": {"nucleus": "119Sn"}, "method": {"name": "r²SCAN", "program": "dft", "known_error": "In our tests its isomer shifts missed 27 measured ones by 0.12 mm/s on average, and its splittings were typically a quarter off, and too large for tin(II)."}, "notes": ["The parameters are for atoms at rest. Velocities are for the γ ray of 23.87 keV. The splitting has the sign of eQVzz, for the excited level's tabulated quadrupole moment Q of −132 mb (Stone, IAEA, INDC(NDS)-0833, 2021).", "The isomer shift is against CaSnO₃ or SnO₂, from the density at the nucleus by a straight line that is fitted to the measured shifts of 27 sites. How well it ranks similar crystals hasn't been tested.", "Spin–orbit coupling is left out, which can move the gradients at and beside Sn. In our tests it moved some heavy elements' by next to nothing, and Bi's in Bi₂Se₃ by over half.", "The remaining notes are on the crystal's structure and ground state.", "r²SCAN puts Cu's and Ag's filled d levels too high, so such a compound's gap is typically 0.6 to 1.1 eV too narrow, and can close."], "values": {"sites": {"Sn": {"isomer_shift_mm_per_s": 3.92, "quadrupole_splitting_mm_per_s": 0.44, "Vzz_1e21_V_per_m2": -5.29, "asymmetry": 0.05, "Vzz_axis": "towards a neighbouring S"}}}, "structure": {"cell": {"a": 11.196, "b": 4.152, "c": 11.456}, "sites": [["La", "4c", 0.0132, 0.25, 0.177], ["Cu", "4c", 0.25, 0.25, 0.7947], ["Sn", "4c", 0.1625, 0.25, 0.5262], ["S", "4c", 0.1101, 0.25, 0.9392], ["S", "4c", 0.2785, 0.25, 0.1958], ["S", "4c", 0.447, 0.25, 0.8655]], "relaxed_in": "r²SCAN", "starting_structure": "a calculated one from the Open Quantum Materials Database"}, "ground_state": {"method": "r²SCAN", "program": "dft", "energy_above_hull_meV_per_atom": 59, "magnetic_order": "none"}, "notes_on_the_results": {"notes": ["By Löwdin's projections, Sn's valence shell holds 1.91 s and 1.56 p electrons, of which the p orbital along the axis of Vzz holds 0.54 electrons, and the two across it 0.51 each on average. These counts move charge from anions to cations, so they compare only between sites with like neighbours, and to about 0.03 electron. In our tests an imbalance of under 0.2 electron followed the gradient poorly. In a few test crystals an s electron was worth about +3.6 mm/s of shift, and a p electron −0.4."]}, "run_times": {"this_property": ["r²SCAN single point with electric field gradients (24 atoms, 84 k-points): 14 s on 16 vCPUs (AMD EPYC).", "r²SCAN single point (24 atoms, 84 k-points): 23 s on 16 vCPUs (AMD EPYC).", "Together these used 9.9 vCPU-minutes."]}}